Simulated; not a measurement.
{"formula": "Tl2YScS4", "space_group": "P2/m", "property": "refractive index and optical absorption", "method": {"name": "r²SCAN+rVV10 by independent particles, moved to HSE06's gap, without excitons, local fields, phonons or spin–orbit coupling", "program": "dft", "known_error": "In our tests on 54 crystals with direct gaps over 1.2 eV, it missed the refractive index measured below the gap by 3% on average, while Abbe numbers were about a quarter too high, and absorption near the edge was often only half the measured."}, "notes": ["If p, d or f levels of Tl form a band edge, spin–orbit coupling mixes them, which can brighten a weak or forbidden transition, though not one that parity forbids, and can shrink the spread between polarisations.", "The onsets share the error of HSE06's gap. In our tests on 150 semiconductors to which it gave 1 to 4 eV, HSE06 missed the measured gap by 0.3 eV on average, and was up to about 1 eV too narrow in ionic ones.", "Coordinates of k are in the reciprocal axes of the conventional cell.", "The remaining notes are on the crystal's structure and ground state.", "Without spin–orbit coupling, a narrow gap in r²SCAN+rVV10 of a compound of Sb, Te, Hg or Tl can be too wide as well as too narrow.", "With spin–orbit coupling a gap in r²SCAN+rVV10 is usually too narrow, so it needn't be nearer the real one than the gap without."], "caution": "Some of these results are doubtful; see the notes after them.", "values": {"refractive_index_at_long_wavelengths": 2.66, "electronic_permittivity": 7.08, "refractive_index_at_589_nm": 2.87, "refractive_index_at_589_nm_by_polarisation": {"along a": 2.82, "along b": 2.83, "perpendicular to the ab plane": 2.97}, "birefringence_at_long_wavelengths": 0.114, "birefringence_at_589_nm": 0.153, "abbe_number": null, "onset_of_direct_absorption_at_1_per_μm_eV": 2.93, "onset_above_band_gap_eV": 1.46, "onset_of_direct_absorption_at_10_per_μm_eV": 3.35, "direct_absorption_at_589_nm_per_μm": 0.0052, "efficiency_of_an_ideal_solar_cell_0.5_μm_thick_by_direct_absorption_percent": 2.9}, "structure": {"cell": {"a": 6.728, "b": 3.885, "c": 7.773, "beta": 106.73}, "sites": [["Tl", "1a", 0, 0, 0], ["Tl", "1e", 0.5, 0.5, 0], ["Y", "1f", 0, 0.5, 0.5], ["Sc", "1g", 0.5, 0, 0.5], ["S", "2m", 0.2446, 0, 0.6976], ["S", "2n", 0.2806, 0.5, 0.3074]], "relaxed_in": "r²SCAN+rVV10", "starting_structure": "a calculated one from the Alexandria database"}, "ground_state": {"method": "r²SCAN+rVV10", "program": "dft", "energy_above_hull_meV_per_atom": 13, "magnetic_order": "none"}, "notes_on_the_results": {"notes": ["Every transition is moved up by 0.53 eV, which makes the least direct gap 2.01 eV, as in HSE06. The band gap in HSE06 is 1.47 eV, and without phonons nothing is absorbed between the two.", "The transition across r²SCAN+rVV10's least direct gap, at the zone-boundary point k = (0, 0, 0.5), is forbidden or nearly so: its Kane energy 2|p|²/m is under 0.01 eV. The first transition at that point whose mean Kane energy is 1 eV or more lies 1.79 eV higher.", "Direct absorption that is under 1 per μm, but can still matter in a thick piece, begins at the least direct gap of 2.01 eV.", "Some polarisation reaches 1 per μm at 2.79 eV, and at 3.06 eV all of them do, a spread of 0.26 eV. The first polarisation lies along b and the last at 7° from a, 90° apart.", "Up to 9 eV, the mean ε₂, smoothed by 0.1 eV, has a peak of 14 at 5.1 eV.", "Light of 589 nm lies above the direct gap, so the index there is the real part of a complex one, which we haven't tested and which can change fast with the wavelength. The mean index rises by 0.1953 from 656 to 486 nm, for an Abbe number of 9.6, which doesn't count, since the crystal absorbs at or near those wavelengths.", "Sunlight (AM1.5G) offers 30.1 mA/cm² above the band gap of 1.47 eV, of which a film 500 nm thick on a mirror, with no reflection at its front, absorbs 2.9 by direct transitions. With only the radiative loss of a perfect absorber with that gap, a film's efficiency would be 2.9%. With so indirect a gap a real film also absorbs with a phonon's help, as silicon does, and could be far more efficient.", "Spin–orbit coupling, which is left out, narrows the least direct gap by 0.13 eV, and may move the onsets by as much."]}, "run_times": {"this_property": ["HSE06 single point with band energies (8 atoms, 72 k-points, bands at 2 k-points): 18 s on 16 vCPUs (Intel Xeon).", "r²SCAN+rVV10 single point with independent-particle optics (8 atoms, 96 k-points, 48-point k-mesh for the optics, 83 bands, k·p interpolation between the k-points): 66 s on 4 vCPUs (Intel Xeon).", "r²SCAN+rVV10 single point with independent-particle optics (8 atoms, 96 k-points, 1 k-point for the optics, 23 empty bands): 28 s on 4 vCPUs (Intel Xeon).", "Together these used 11 vCPU-minutes."]}}